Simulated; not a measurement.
{"formula": "ZrPd2Au6", "space_group": "C2/m", "property": "optical response and colour of a metal", "method": {"name": "r²SCAN", "program": "dft", "known_error": "In our tests on 21 metals, its reflectance near 633 nm missed the measured one by 4 percentage points in the median, but by 19 to 28 in copper, TiN and AuAl₂, and in an earlier test by 38 in VN."}, "notes": ["The spectrum is that of independent particles, without local fields or spin–orbit coupling. The free electrons' damping isn't calculated, but taken as 0.1 eV. The transitions between bands are smeared by 0.1 eV, and their lifetimes, which would smooth peaks and dips, are left out.", "A reflectance is a flat surface's at normal incidence, and the colour is that of its mirror reflection in daylight. They and ε are means over polarisations. The film is free-standing and has that mean ε, and the sunlight is AM1.5G. The sphere is far smaller than the wavelength, and a value for a range is a mean over photon energy. The dip is the lowest clear local minimum from 390 to 750 nm, and its place is only rough.", "r²SCAN puts the filled d bands of Au too high, so any transitions from them begin too low, in a true metal by some tenths of an eV.", "The lowest plasmon is taken as the first energy at which ε₁ rises through zero with an ε₂ under 2, or under 5 if that zero is sharp."], "values": {"unscreened_plasma_energy_of_free_electrons_eV": 4.33, "least_unscreened_plasma_energy_over_polarisations_eV": 4.25, "polarisation_of_plasmon_and_onset": "none, as they are those of the mean ε", "lowest_plasmon_eV": null, "interband_onset_eV": null, "reflectance_percent": {"450 nm": 58, "550 nm": 54, "633 nm": 53, "650 nm": 53}, "permittivity_at_633_nm": {"ε1": 2.5, "ε2": 21}, "dip_in_reflectance": {"wavelength_nm": 620, "reflectance_percent": 53}, "interband_ε2": {"0.5 eV": 70, "0.75 eV": 43, "1 eV": 33, "1.25 eV": 27, "1.5 eV": 26, "2 eV": 21, "3 eV": 16, "5 eV": 6.4}, "colour_CIELAB": {"L*": 79, "a*": 0, "b*": -4, "C*": 4}, "sunlight_absorbed_by_an_opaque_piece_percent": 40, "daylight_through_a_10_nm_film_percent": 20, "width_of_hyperbolic_range_eV": 0.0, "absorption_of_a_small_sphere_in_water_um2_per_um3": {"400 to 700 nm": 13, "700 to 1350 nm": 5.2}, "mean_interband_ε2_from_800_to_2500_nm": 37}, "structure": {"cell": {"a": 12.476, "b": 4.008, "c": 6.553, "beta": 108.71}, "sites": [["Zr", "2a", 0, 0, 0], ["Pd", "4i", 0.4496, 0, 0.6774], ["Au", "4i", 0.109, 0, 0.6682], ["Au", "4i", 0.2212, 0, 0.3369], ["Au", "4i", 0.3345, 0, 0.992]], "relaxed_in": "r²SCAN", "starting_structure": "a calculated one from the Alexandria database"}, "ground_state": {"method": "r²SCAN", "program": "dft", "energy_above_hull_meV_per_atom": 12, "magnetic_order": "none"}, "notes_on_the_results": {"notes": ["The free electrons' plasma energy is 4.33 eV (4.5 nearly perpendicular to the ab plane, 4.3 along b and 4.2 at 6° from a). The mean ε₁ first rises through zero at 1.73 eV, but with an ε₂ of 22 that is too damped to count as a plasmon. The mean ε has no plasmon up to 24 eV.", "The mean ε₂ of the transitions between bands is already over 1 at 0.3 eV, the lowest energy that is looked at, so no onset is given.", "At 633 nm, by axis, ε is −1.5 + 21i perpendicular to the bc plane, 0.27 + 18i along b and 8.7 + 23i along c. Depending on the polarisation, the reflectance runs from 52 to 55%, a contrast of 4 points by the unrounded values.", "The absorption of a small sphere of it in water has no strong, clear peak between 0.5 and 5 eV, but rises to 78 μm² per μm³ by 5 eV. The sphere's plasmon needs ε₁ near −3.5 and a small ε₂.", "From 1.00 eV to 2.56 eV, ε₁ is negative for one polarisation and positive for another, and that is the widest of several such stretches. But to count as hyperbolic it has to be larger in size than ε₂ in both, and no such range is 0.05 eV wide. Within that stretch it comes nearest at 1.60 eV, where ε is −6.3 + 24i nearly perpendicular to the bc plane and 6.0 + 22i at 4° from c."]}, "run_times": {"this_property": ["r²SCAN single point with independent-particle optics (9 atoms, 432 k-points, 144 bands, k·p interpolation between the k-points): 3.1 min on 4 vCPUs (AMD EPYC)."]}}